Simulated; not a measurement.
{"formula": "Pd3AgGa2", "space_group": "P4/mmm", "property": "orbital make-up of the electronic states", "method": {"name": "r²SCAN, with Löwdin's projections of the states", "program": "our DFT code", "known_error": "In our tests on 61 crystals, our DFT code and VASP agreed within 0.05 eV on a centre and 1 point on a share nine times in ten, but another choice of orbitals often changes a share by 10 to 60% of itself, and typically moves a centre by 0.1 eV, or by 0.3 for an early metal's d and 0.7 for a metal's p."}, "notes": ["Our DFT code projects the states on free atoms' orbitals, made orthogonal by Löwdin's method, and our own script averages over energy, so counts and shares are approximate.", "A shell's centre is the mean energy of the middle 80% of its filled states, over all its element's atoms, and its marks are the means around their 10% and 90% points. Its count includes its share of the bonds, so a formally empty shell has one too.", "Energies are from the Fermi level, and states are counted down to −12 eV, or −17 for Ga 4s and Ga 4p. A shell may have gaps between its marks, so its centre is a mean and needn't be a level. Weight in a distant band can pull a mark far out, and the centre too.", "Densities of states are of both spins, and are converged to about 5%, except beside narrow peaks and in dips. Those at the Fermi level are averaged over about 0.1 eV, so beside a steep edge they take in its tail.", "The rest of the states lies in shells that aren't named, such as most elements' outer s, or in no orbital, as between the atoms. Most metals' empty p shells aren't projected on, so their neighbours' counts and shares take in part of that weight."], "structure": {"cell": {"a": 3.013, "c": 9.909}, "sites": [["Pd", "1a", 0, 0, 0], ["Pd", "2g", 0, 0, 0.3057], ["Ag", "1d", 0.5, 0.5, 0.5], ["Ga", "2h", 0.5, 0.5, 0.1623]], "relaxed_in": "r²SCAN", "starting_structure": "a calculated one from the Alexandria database"}, "values": {"filled_shells": {"Pd 4d": {"electrons_per_atom": 9.3, "centre_eV": -3.43, "lower_mark_eV": -5.5, "upper_mark_eV": -1.8}, "Ag 4d": {"electrons_per_atom": 9.9, "centre_eV": -4.46, "lower_mark_eV": -5.6, "upper_mark_eV": -2.7}, "Ga 4s": {"electrons_per_atom": 1.0, "centre_eV": -7.74, "lower_mark_eV": -9.9, "upper_mark_eV": -2.7}, "Ga 4p": {"electrons_per_atom": 2.1, "centre_eV": -4.29, "lower_mark_eV": -8.3, "upper_mark_eV": -0.6}}, "states_at_the_fermi_level_per_eV_per_atom": 0.29, "mean_states_per_eV_per_atom_in_ranges_from_the_fermi_level": {"−1.5 to 0 eV": 0.33, "−0.3 to 0 eV": 0.32, "0 to 0.3 eV": 0.29, "0 to 1.5 eV": 0.29}, "shares_at_the_fermi_level_percent": {"Pd 4d": 39, "Ga 4p": 35, "Ga 4s": 8, "Ag 4d": 3, "the rest": 16}, "states_at_the_fermi_level_per_eV_per_atom_of_its_element": {"Pd 4d": 0.23, "Ag 4d": 0.047, "Ga 4s": 0.067, "Ga 4p": 0.31}}, "ground_state": {"method": "r²SCAN", "program": "our DFT code", "energy_above_hull_meV_per_atom": 49, "magnetic_order": "none"}, "notes_on_the_results": {"notes": ["Within 1.5 eV of the Fermi level the density of states, per eV and atom and averaged over about 0.1 eV, is highest (0.41) at −0.50 eV. Within 1.5 eV of the Fermi level it is lowest (0.24) at −1.20 eV."]}, "run_times": {"this_property": ["Our DFT code, r²SCAN single point with density of states (6 atoms, 576 k-points, 3,388-point k-mesh for the density of states): 28 s on 4 vCPUs (AMD EPYC)."]}}